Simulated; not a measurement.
{"material": "amorphous Zr₀.₉Ta₀.₁O₂.₀₅ on GaN", "family": "amorphous insulators on GaN and silicon carbide", "design": {"channel": "GaN", "host": "Zr", "guest": "Ta", "share": 0.1, "nitrogen": 0}, "what": "band alignment of amorphous Zr₀.₉Ta₀.₁O₂.₀₅ on GaN(0001)", "method": "The line-up is the mean of 10 stacks in r²SCAN, and the insulator's edges are the median of 6 vibrating cells in dielectric-dependent PBE0. All were quenched with the learned potential PET-MAD. The channel's edges are HSE06's, with spin–orbit coupling. The code is our DFT code, but for the channel's lattice and spin–orbit shift and the permittivity, which are VASP's. The interfaces are abrupt, with no interlayer. A stack has a gap if r²SCAN gives it over 0.3 eV at its one k-point. The others are averaged in, and the barriers are unsound if they are the majority. The optical permittivity is from r²SCAN in VASP.", "check_against_measurements": {"summary": "Barriers for holes were compared with 18 photoemission values from three groups, mostly of simple oxides on GaN. A change of insulator within one group's values was 0.63 eV off, against 1.03 eV for predicting no change, but among the metal oxides alone it was hardly better than predicting no change. Barriers for electrons failed the same check (1.6 eV off, no better than no change), and oxynitrides, the interface's own dipole and the other properties are unchecked.", "properties": {"barrier for holes": {"bar": "missed, with an error in a change of 0.63 eV, where 0.5 was allowed and predicting no change gives 1.03", "least_change_taken_as_resolved": "0.65 eV"}}, "failed": {"barrier for electrons": "an error in a change of 1.63 eV, against a bar of 0.50 and 1.60 for predicting no change"}}, "known_limit": "Against 12 measured cases on GaN and SiC, ten of this method's conduction edges were within about 0.8 eV, as often high as low. MgO's was about 3 eV too low, and that of an oxide of Al and Ti 1.5 eV too high. So a change in the barrier for electrons between insulators was no better than predicting none.", "caveats": ["By our own rule, a cell is partly crystallised if its cations' strongest Bragg peak is over half a perfect crystal's. Glassy ones have 0.15 to 0.4 of it, and some lie between.", "The hybrid's gaps of these glasses can miss those of real films by about 2 eV either way. Silica's is 9.9 eV against a measured 8.9 (Afanas'ev and Stesmans, 2000), and MgO's barriers on GaN are 2.3 eV for holes and 0.1 for electrons, against a measured 1.2 and 2.8 (Supardan and colleagues, 2019)."], "against_photoemission": "This very pair wasn't compared. In the check's ZrO₂ on GaN, the insulator's conduction edge over the channel's valence edge is 0.32 eV below one group's measured value, and the barrier for holes is 0.75 eV above one group's measured value. This design may miss by another amount.", "percent_of_stacks_with_a_gap": 100.0, "channel_gap_ev": 3.154, "values": {"electron_barrier_ev": 1.276, "hole_barrier_ev": 1.016, "insulator_gap_ev": 5.446, "density_g_cm3": 5.495, "optical_permittivity": 4.392}, "standard_errors_of_sampling": {"electron_barrier_ev": 0.1, "hole_barrier_ev": 0.1, "insulator_gap_ev": 0.091, "density_g_cm3": 0.124, "optical_permittivity": 0.099}, "partly_crystallised_but_counted_with_the_rest": {"stacks": "0 of 10", "cells_of_the_glass": "0 of 6"}, "definitions": "The barrier for holes is the channel's valence edge less the insulator's, and that for electrons is the insulator's conduction edge less the channel's. By our own rule, the glass's valence edge passes over one filled level for every 20 anions, which in oxides usually puts it 0.2 to 0.7 eV under the highest, and with nitrogen can put it further. Its conduction edge passes over up to as many empty levels that are spread over fewer than ten atoms.", "run_times": ["r²SCAN and HSE06 on the channel's crystal in our DFT code (4 atoms): 11 s on 16 vCPUs (Intel Xeon).", "melt, quench and vibrations of the glass with PET-MAD, 6 runs (107 atoms): 2,308 to 2,404 s each on 4 vCPUs (AMD EPYC).", "r²SCAN relaxation of the glass in our DFT code, 6 runs (107 atoms): 113 to 614 s each on 16 vCPUs (AMD EPYC, Intel Xeon).", "levels of the glass in our DFT code, once with HSE06 and twice with dielectric-dependent PBE0, 6 runs (107 atoms): 336 to 632 s each on 16 vCPUs (AMD EPYC, Intel Xeon).", "melt and quench of the insulator on the channel with PET-MAD, 10 runs (284 atoms): 1,248 to 1,558 s each on 16 vCPUs (AMD EPYC, Intel Xeon).", "r²SCAN relaxation of the stack in our DFT code, 10 runs (374 atoms): 373 to 942 s each on 16 vCPUs (AMD EPYC, Intel Xeon)."]}